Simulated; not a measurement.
{"material": "amorphous SiO₂/largely crystalline HfO₂ with an oxide layer of 75% Ge and 25% Ta", "family": "dipole layers between amorphous silica and largely crystalline hafnia", "design": {"dopant": "Ta", "codopant": "Ge", "share": 75}, "added_cations_1e14_per_cm2": {"Ge": 5.44, "Ta": 1.81}, "method": "Learned potentials made this structure. NEP89 quenched the two films, and PET-MAD relaxed them, and then, with every mass set to 25 u, melted the middle of the stack at 5000 K, held it at 3200 K for 4.5 ps, cooled it to 1400 K in 9 ps and then to 100 K, and relaxed it. r²SCAN at 500 eV (PAW, Γ point, dipole correction) then relaxed it for up to 12 steps, towards 0.12 eV/Å. Atoms tagged 0 stayed where the potentials put them, and those tagged 2 moved as one body. The undoped stacks' and crystalline oxides' values were calculated beforehand in the DFT code, with the same PAW files. A threshold shift is the vacuum step of a blank, which is the same stack with a layer of HfO₂, less this stack's.", "check_against_measurements": "This method missed its check: for six elements, differences between mean shifts were 0.32 V off, where 0.25 was allowed and predicting no change gives 0.44. That supports a large change's direction, and not its size. The other quantities are unchecked. No measured shift was compared for Ge.", "limits": "There is no silicon channel, gate metal or fixed charge, and the layer was put at the interface by hand. The potentials have no explicit long-range electrostatics. PET-MAD's energies favour large dipoles more than r²SCAN's do, so it probably exaggerates differences between layers. The slab's free faces can set its gap. The melt's height is fixed by an assumed volume for each oxide, which the added thickness mostly repeats.", "note": "This is one small glass. Its step scatters from glass to glass by 0.6 to 1.2 V, depending on the layer, so only the mean of many is a prediction. A state's shares are as the DFT code divides it among the atoms, and another division would give other shares.", "zero_of_the_shifts": "The blank only adds HfO₂ to HfO₂, which should shift nothing, yet its vacuum step lies 0.26 ± 0.05 V from that of the stack with no layer, for an unknown cause. So the zero of these shifts is unsure by about that much, and those from the blank were mostly more negative than the measured ones. This layer's mean shift is negative from the blank and positive from the stack with no layer, so the calculation doesn't show which way it moves a threshold.", "threshold_shift_of_all_cells_V": {"mean": -0.209, "standard_error": 0.072, "cells": 126, "mean_from_the_stack_with_no_layer": 0.06}, "r2SCAN": {"vacuum_step_hafnia_less_silica_eV": -0.993, "slab_gap_eV": 3.745, "highest_filled_state_shares": {"O": 0.94, "Si": 0.0, "Hf": 0.06, "Ge": 0.0, "Ta": 0.0}, "lowest_empty_state_shares": {"O": 0.52, "Si": 0.02, "Hf": 0.2, "Ge": 0.2, "Ta": 0.07}, "threshold_shift_V": -0.178, "largest_force_left_eV_per_angstrom": 0.556, "dopants": {"Ge": {"effective_coordination_number": 4.27, "oxygen_bond_angstrom": 1.773, "share_of_its_oxygens_on_Si": 0.35, "share_of_its_oxygens_on_Hf": 0.52}, "Ta": {"effective_coordination_number": 4.96, "oxygen_bond_angstrom": 1.946, "share_of_its_oxygens_on_Si": 0.09, "share_of_its_oxygens_on_Hf": 0.91}}, "Si_O_Si_bridges": 42, "oxygens_on_one_Si": 12, "O_O_bonds": 0}, "structure_from_the_learned_potentials": {"cell_angstrom": [10.5, 10.5, 29.0], "elements": "O O O O O Si Si O O O O O O O Si O O Si O O O Si Si Si Si O O Si O O O Si O Si O O O O O O O Si O O O Si O Si O O Si Si O O Si O Si O O Si Si O O O Si O Si O O Si O Si Hf Hf Hf Hf Hf O O O O Hf O O Hf O Hf Hf Hf O O O O Hf O Hf O O O O O O O O O O O O O O O Hf Hf O Hf O Hf O O O Hf O Hf O O O O Hf O Hf O Hf Hf Hf O O O O O O O O O Hf Ge Ge O O Ge O O O O O O O O Ta Ge O O O O Ta O O O Ge Ge", "tags": "1110111100111110000111101000101100000110110110000100000100101100011000012121212121222121221112221112222122112112122122121111221111112122122122111111111111111111111111111", "positions_angstrom": [[6.233, 9.472, 15.353], [1.786, 7.41, 10.257], [2.259, 4.432, 9.841], [6.349, 4.383, 5.644], [7.07, 9.002, 9.176], [2.085, 3.532, 11.182], [5.71, 5.025, 16.76], [3.487, 3.722, 11.944], [3.03, 7.819, 5.997], [0.044, 4.913, 8.375], [10.309, 0.323, 9.851], [5.365, 5.464, 11.414], [8.553, 9.914, 11.406], [6.157, 10.019, 11.53], [4.692, 9.54, 11.982], [4.617, 9.996, 6.165], [5.6, 1.878, 5.651], [1.66, 4.864, 8.431], [2.139, 3.711, 7.399], [5.878, 6.629, 16.333], [7.534, 6.464, 13.932], [5.084, 3.865, 11.594], [2.391, 8.647, 9.292], [7.954, 4.515, 5.909], [5.728, 6.907, 10.818], [3.749, 8.804, 8.346], [10.024, 2.492, 7.33], [2.183, 3.877, 5.778], [5.488, 3.009, 10.238], [4.959, 3.397, 7.724], [2.381, 9.895, 10.291], [9.724, 4.282, 11.132], [3.728, 3.622, 5.348], [8.817, 10.15, 6.045], [9.662, 0.844, 5.313], [1.021, 2.878, 5.183], [1.15, 9.013, 8.343], [1.824, 1.933, 11.038], [6.067, 6.643, 9.234], [2.187, 6.271, 7.836], [9.738, 5.77, 10.538], [2.936, 0.864, 10.556], [5.723, 0.973, 8.123], [9.634, 8.277, 9.701], [4.548, 8.064, 11.173], [6.803, 7.678, 8.196], [1.872, 5.429, 5.369], [10.202, 9.527, 8.827], [5.679, 7.827, 7.027], [3.955, 0.486, 11.735], [5.149, 3.364, 6.096], [10.038, 2.383, 5.702], [9.385, 9.998, 7.546], [8.171, 4.303, 7.524], [5.798, 0.552, 6.541], [3.569, 1.579, 9.254], [9.48, 3.697, 8.272], [8.848, 3.365, 5.162], [9.655, 1.723, 12.254], [4.233, 8.568, 6.831], [7.294, 9.133, 10.807], [9.284, 3.324, 9.862], [7.244, 10.468, 6.161], [8.555, 5.945, 5.392], [9.135, 7.288, 6.111], [0.691, 4.034, 11.827], [4.992, 2.25, 8.872], [8.223, 7.359, 7.47], [0.26, 7.228, 6.289], [1.817, 6.752, 6.325], [8.934, 8.699, 5.31], [9.872, 0.352, 11.425], [1.052, 1.28, 23.401], [4.501, 7.143, 18.602], [3.647, 3.03, 22.316], [0.73, 8.374, 19.932], [8.895, 6.53, 22.293], [6.493, 2.771, 19.396], [2.53, 4.779, 22.021], [7.048, 10.216, 19.602], [7.775, 4.781, 22.009], [0.627, 4.588, 16.427], [5.018, 3.034, 23.79], [7.46, 10.024, 23.826], [6.312, 1.278, 23.413], [9.744, 4.413, 17.801], [3.648, 6.532, 22.314], [7.81, 0.199, 15.827], [8.893, 10.03, 22.292], [2.204, 3.028, 23.838], [3.71, 3.16, 20.151], [8.97, 6.633, 20.159], [1.448, 10.24, 19.855], [6.312, 4.78, 23.41], [10.262, 3.03, 23.768], [1.056, 4.778, 23.403], [0.735, 8.53, 14.703], [3.697, 10.039, 16.317], [2.15, 4.233, 17.655], [5.057, 1.286, 21.831], [5.057, 8.28, 21.83], [7.461, 6.53, 23.824], [2.202, 6.53, 23.83], [2.736, 8.272, 18.582], [7.776, 8.279, 22.006], [10.304, 1.283, 21.812], [10.142, 4.619, 14.514], [9.122, 3.031, 20.087], [10.305, 8.284, 21.813], [5.921, 3.338, 12.843], [4.163, 0.195, 19.345], [6.314, 8.278, 23.408], [7.969, 2.986, 18.182], [7.46, 3.031, 23.826], [1.056, 8.281, 23.401], [3.709, 6.202, 20.13], [3.645, 10.033, 22.313], [5.016, 10.033, 23.785], [9.465, 9.731, 20.162], [2.201, 10.031, 23.834], [9.412, 2.427, 14.092], [6.278, 7.668, 19.054], [2.761, 10.239, 18.059], [1.379, 6.495, 16.464], [10.263, 6.531, 23.768], [5.016, 6.532, 23.79], [7.092, 4.593, 17.456], [8.066, 8.592, 19.098], [4.341, 9.262, 13.543], [7.392, 7.694, 15.497], [7.174, 1.625, 16.962], [10.071, 4.98, 19.752], [8.893, 3.031, 22.293], [0.332, 1.546, 19.709], [2.529, 1.282, 22.018], [10.304, 4.778, 21.815], [7.856, 3.728, 14.778], [2.531, 8.284, 22.02], [5.055, 4.785, 21.83], [9.233, 6.95, 16.006], [10.26, 10.036, 23.767], [7.776, 1.28, 22.015], [1.22, 6.077, 19.716], [5.781, 1.087, 19.931], [4.699, 10.278, 14.936], [0.392, 1.148, 16.708], [7.522, 1.489, 14.224], [5.335, 3.987, 15.566], [6.157, 2.779, 14.488], [0.877, 9.896, 16.905], [9.706, 0.767, 15.332], [8.552, 9.076, 14.287], [8.078, 9.058, 17.094], [1.132, 3.418, 19.926], [4.496, 5.248, 17.89], [1.669, 1.507, 17.983], [9.663, 1.503, 18.011], [2.727, 4.533, 19.415], [0.08, 7.257, 10.767], [7.099, 7.608, 11.384], [8.665, 4.204, 12.367], [0.365, 10.0, 12.408], [0.605, 2.64, 15.662], [0.262, 7.945, 16.438], [10.17, 8.035, 18.325], [4.909, 1.486, 14.71], [10.177, 7.371, 12.469], [8.557, 5.125, 13.897], [10.082, 8.828, 13.45]]}, "structure_after_r2SCAN": {"cell_angstrom": [10.5, 10.5, 29.0], "elements": "O O O O O Si Si O O O O O O O Si O O Si O O O Si Si Si Si O O Si O O O Si O Si O O O O O O O Si O O O Si O Si O O Si Si O O Si O Si O O Si Si O O O Si O Si O O Si O Si Hf Hf Hf Hf Hf O O O O Hf O O Hf O Hf Hf Hf O O O O Hf O Hf O O O O O O O O O O O O O O O Hf Hf O Hf O Hf O O O Hf O Hf O O O O Hf O Hf O Hf Hf Hf O O O O O O O O O Hf Ge Ge O O Ge O O O O O O O O Ta Ge O O O O Ta O O O Ge Ge", "tags": "1110111100111110000111101000101100000110110110000100000100101100011000012121212121222121221112221112222122112112122122121111221111112122122122111111111111111111111111111", "positions_angstrom": [[6.498, 9.308, 15.729], [1.827, 7.453, 10.272], [2.31, 4.415, 9.817], [6.349, 4.383, 5.644], [7.106, 9.024, 9.096], [2.177, 3.547, 11.184], [6.149, 4.667, 16.782], [3.619, 3.747, 11.892], [3.03, 7.819, 5.997], [0.044, 4.913, 8.375], [10.296, 0.326, 9.866], [5.586, 5.425, 11.513], [8.436, 10.054, 11.408], [6.015, 10.083, 11.221], [4.767, 9.431, 11.982], [4.617, 9.996, 6.165], [5.6, 1.878, 5.651], [1.66, 4.864, 8.431], [2.139, 3.711, 7.399], [6.216, 6.332, 16.534], [7.743, 6.242, 14.104], [5.243, 3.825, 11.603], [2.401, 8.68, 9.291], [7.954, 4.515, 5.909], [5.808, 6.879, 10.862], [3.749, 8.804, 8.346], [10.024, 2.492, 7.33], [2.183, 3.877, 5.778], [5.672, 3.067, 10.202], [4.959, 3.397, 7.724], [2.393, 9.956, 10.236], [9.812, 4.328, 11.081], [3.728, 3.622, 5.348], [8.817, 10.15, 6.045], [9.662, 0.844, 5.313], [1.021, 2.878, 5.183], [1.15, 9.013, 8.343], [1.901, 1.938, 11.174], [6.115, 6.644, 9.265], [2.187, 6.271, 7.836], [9.854, 5.795, 10.443], [2.993, 0.838, 10.722], [5.723, 0.973, 8.123], [9.634, 8.32, 9.758], [4.564, 7.955, 11.205], [6.803, 7.678, 8.196], [1.872, 5.429, 5.369], [10.202, 9.527, 8.827], [5.679, 7.827, 7.027], [3.825, 0.257, 11.98], [5.149, 3.364, 6.096], [10.038, 2.383, 5.702], [9.385, 9.998, 7.546], [8.171, 4.303, 7.524], [5.798, 0.552, 6.541], [3.722, 1.602, 9.498], [9.48, 3.697, 8.272], [8.848, 3.365, 5.162], [9.732, 1.67, 12.363], [4.233, 8.568, 6.831], [7.27, 9.21, 10.716], [9.34, 3.319, 9.86], [7.244, 10.468, 6.161], [8.555, 5.945, 5.392], [9.135, 7.288, 6.111], [0.771, 4.073, 11.797], [5.068, 2.27, 8.904], [8.223, 7.359, 7.47], [0.26, 7.228, 6.289], [1.817, 6.752, 6.325], [8.934, 8.699, 5.31], [9.852, 0.33, 11.439], [1.836, 0.939, 23.331], [5.154, 6.823, 18.514], [4.431, 2.689, 22.246], [1.441, 8.016, 19.835], [9.679, 6.189, 22.223], [7.366, 2.634, 19.84], [3.314, 4.438, 21.95], [7.599, 9.81, 19.858], [8.559, 4.44, 21.938], [1.168, 4.25, 16.365], [5.802, 2.693, 23.719], [8.244, 9.683, 23.756], [7.096, 0.938, 23.342], [10.3, 4.155, 17.77], [4.432, 6.191, 22.243], [8.089, -0.006, 16.238], [9.677, 9.689, 22.222], [2.988, 2.687, 23.767], [4.48, 2.825, 20.039], [9.698, 6.281, 20.112], [2.123, 9.932, 19.763], [7.096, 4.439, 23.339], [11.046, 2.689, 23.698], [1.84, 4.436, 23.333], [0.916, 8.442, 14.643], [3.848, 9.734, 16.08], [2.645, 4.016, 17.611], [5.841, 0.945, 21.761], [5.841, 7.939, 21.759], [8.245, 6.189, 23.754], [2.986, 6.189, 23.76], [3.423, 7.981, 18.52], [8.56, 7.938, 21.935], [11.088, 0.942, 21.741], [10.33, 4.286, 14.531], [9.93, 2.739, 20.06], [11.089, 7.943, 21.743], [6.017, 3.109, 12.811], [4.863, 0.058, 18.919], [7.098, 7.936, 23.338], [8.556, 2.772, 18.363], [8.244, 2.69, 23.756], [1.84, 7.94, 23.33], [4.428, 5.876, 20.08], [4.429, 9.692, 22.242], [5.8, 9.692, 23.714], [10.154, 9.409, 20.11], [2.985, 9.69, 23.763], [9.634, 2.167, 14.262], [6.903, 7.287, 19.072], [3.304, 9.96, 17.964], [1.749, 6.196, 16.188], [11.047, 6.19, 23.697], [5.8, 6.191, 23.719], [7.548, 4.174, 17.375], [8.676, 8.244, 19.251], [4.934, 9.054, 13.529], [7.722, 7.507, 15.611], [7.426, 1.214, 17.625], [10.864, 4.675, 19.695], [9.677, 2.69, 22.223], [0.996, 1.252, 19.642], [3.313, 0.941, 21.948], [11.088, 4.437, 21.745], [8.043, 3.486, 14.598], [3.315, 7.943, 21.95], [5.839, 4.444, 21.76], [9.556, 6.766, 15.984], [11.044, 9.695, 23.696], [8.56, 0.938, 21.944], [1.96, 5.826, 19.695], [6.46, 0.865, 19.704], [5.067, 10.067, 14.94], [0.818, 0.808, 16.67], [7.708, 1.226, 14.604], [5.637, 3.747, 15.566], [6.368, 2.547, 14.44], [1.269, 9.579, 16.902], [9.933, 0.495, 15.467], [8.669, 8.907, 14.378], [8.539, 8.78, 17.248], [1.896, 3.087, 19.861], [5.009, 4.792, 17.973], [2.166, 1.215, 17.856], [10.143, 1.229, 18.005], [3.483, 4.211, 19.36], [0.126, 7.286, 10.771], [7.124, 7.714, 11.383], [8.693, 4.343, 12.226], [0.316, 9.883, 12.361], [0.968, 2.308, 15.598], [0.651, 7.66, 16.36], [10.784, 7.656, 18.282], [5.112, 1.284, 14.705], [10.23, 7.27, 12.479], [8.789, 4.923, 13.861], [10.169, 8.707, 13.485]]}, "run_times": ["melt and quench of 2 cells with the learned potential PET-MAD, 64 runs (169 atoms): 2,138 to 6,758 s each on 4 vCPUs (AMD EPYC, Intel Xeon).", "r²SCAN relaxation, 127 runs (169 atoms): 109 to 902 s each on 16 vCPUs (AMD EPYC, Intel Xeon).", "HSE06 single point, 4 runs (169 atoms): 449 to 876 s each on 16 vCPUs (AMD EPYC, Intel Xeon)."]}